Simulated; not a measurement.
{"formula": "C12H16N2O4S", "space_group": "C2", "property": "orbital make-up of the electronic states", "method": {"name": "r²SCAN+rVV10, with Löwdin's projections of the states", "program": "our DFT code", "known_error": "In our tests on 61 crystals, our DFT code and VASP agreed within 0.05 eV on a centre and 1 point on a share nine times in ten, but another choice of orbitals often changes a share by 10 to 60% of itself, and typically moves a centre by 0.1 eV, or by 0.3 for an early metal's d and 0.7 for a metal's p."}, "notes": ["Our DFT code projects the states on free atoms' orbitals, made orthogonal by Löwdin's method, and our own script averages over energy, so counts and shares are approximate.", "A shell's centre is the mean energy of the middle 80% of its filled states, over all its element's atoms, and its marks are the means around their 10% and 90% points. Its count includes its share of the bonds, so a formally empty shell has one too.", "What a shell has below the lowest energy that is counted, as in the 2s bands of N, O and F, is left out, so its count can be short.", "Energies are from the valence-band top, and states are counted down to −12 eV. A shell may have gaps between its marks, so its centre is a mean and needn't be a level. Weight in a distant band can pull a mark far out, and the centre too.", "The shares of the highest filled and the lowest empty state are means over any states that are degenerate with them. Those within 0.3 eV can differ, since a flatter band nearby can outweigh that state.", "The rest of the states lies in shells that aren't named, such as most elements' outer s, or in no orbital, as between the atoms.", "The remaining notes are on the crystal's structure and ground state.", "In a crystal of molecules, the gap in r²SCAN+rVV10 was typically 35 to 45% narrower than by G₀W₀ in our tests."], "structure": {"cell": {"a": 28.813, "b": 6.085, "c": 7.309, "beta": 94.5}, "sites": [["C", "4c", 0.0313, -0.0275, 0.3029], ["C", "4c", 0.0534, 0.1601, 0.2438], ["C", "4c", 0.0564, 0.5634, 0.838], ["C", "4c", 0.0577, 0.7984, 0.3785], ["C", "4c", 0.0758, 0.3751, 0.7671], ["C", "4c", 0.0849, 0.7368, 0.8997], ["C", "4c", 0.1017, 0.175, 0.2605], ["C", "4c", 0.1059, 0.8111, 0.3953], ["C", "4c", 0.1237, 0.3587, 0.7598], ["C", "4c", 0.1275, 0, 0.3366], ["C", "4c", 0.1329, 0.7234, 0.8906], ["C", "4c", 0.1516, 0.5337, 0.8217], ["H", "4c", -0.0063, 0.9604, 0.2903], ["H", "4c", 0.019, 0.5766, 0.8443], ["H", "4c", 0.0331, 0.2951, 0.1825], ["H", "4c", 0.0408, 0.6516, 0.4248], ["H", "4c", 0.0537, 0.2405, 0.7163], ["H", "4c", 0.0701, 0.8834, 0.9559], ["H", "4c", 0.1193, 0.32, 0.2137], ["H", "4c", 0.127, 0.6762, 0.4523], ["H", "4c", 0.1396, 0.2121, 0.7082], ["H", "4c", 0.1556, 0.8577, 0.9354], ["H", "4c", 0.1911, 0.012, 0.4933], ["H", "4c", 0.1904, 0.148, 0.2893], ["H", "4c", 0.1928, 0.8758, 0.2911], ["H", "4c", 0.2101, 0.4825, 0.68], ["H", "4c", 0.219, 0.6558, 0.8551], ["H", "4c", 0.215, 0.3921, 0.8999], ["O", "4c", 0.2118, 0.0062, 0.7071], ["O", "4c", 0.2159, 0.496, 0.4468], ["O", "4c", 0.221, 0.3137, 0.1548], ["O", "4c", 0.2207, 0.7102, 0.1694], ["N", "4c", 0.1776, 0.0112, 0.3547], ["N", "4c", 0.2016, 0.5146, 0.8128], ["S", "4c", 0.2365, 0.5079, 0.2689]], "relaxed_in": "r²SCAN+rVV10", "starting_structure": "a measured one from the Crystallography Open Database"}, "values": {"filled_shells": {"C 2p": {"electrons_per_atom": 2.9, "centre_eV": -4.31, "lower_mark_eV": -9.1, "upper_mark_eV": -0.7}, "H 1s": {"electrons_per_atom": 0.6, "centre_eV": -5.97, "lower_mark_eV": -9.4, "upper_mark_eV": -2.9}, "O 2p": {"electrons_per_atom": 4.9, "centre_eV": -2.4, "lower_mark_eV": -6.5, "upper_mark_eV": -0.1}, "N 2p": {"electrons_per_atom": 4.0, "centre_eV": -6.93, "lower_mark_eV": -9.2, "upper_mark_eV": -3.3}, "S 3p": {"electrons_per_atom": 1.2, "centre_eV": -5.57, "lower_mark_eV": -6.9, "upper_mark_eV": -3.8}}, "shares_within_0.3_eV_of_the_valence_band_top_percent": {"O 2p": 87, "C 2p": 9, "N 2p": 3, "the rest": 1}, "shares_within_0.3_eV_of_the_conduction_band_bottom_percent": {"C 2p": 89, "H 1s": 2, "the rest": 9}, "shares_of_the_highest_filled_state_percent": {"O 2p": 66, "C 2p": 28, "N 2p": 5, "the rest": 1}, "shares_of_the_lowest_empty_state_percent": {"C 2p": 88, "H 1s": 2, "the rest": 10}}, "ground_state": {"method": "r²SCAN+rVV10", "program": "our DFT code", "energy_above_hull_meV_per_atom": 148, "magnetic_order": "none"}, "notes_on_the_results": {"notes": ["The remaining notes are on the crystal's structure and ground state.", "Its volume ends 6% smaller than in the measured structure from which it began. The calculation leaves out thermal and zero-point expansion."]}, "run_times": {"this_property": ["Our DFT code, r²SCAN+rVV10 single point with density of states (70 atoms, 100 k-points, 800-point k-mesh for the density of states): 7.9 min on 16 vCPUs (AMD EPYC)."]}}